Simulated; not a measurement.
{"formula": "BaIn4Sn2", "space_group": "Cmmm", "property": "plasma frequency and Fermi velocity", "method": {"name": "r²SCAN", "program": "The DFT code and BoltzTraP2 26.3.1", "known_error": "In our tests on 28 metals, its plasma frequencies missed the measured ones by 13% in the median and were mostly too high, most of all in the magnets Fe and FeSn, at 1.7 and 2.6 times the measured."}, "notes": ["BoltzTraP2 interpolated the bands from 2926 irreducible k-points. The sums over the Fermi surface are at 300 K, without spin–orbit coupling. The plasma frequency is Drude's, unscreened. All electrons are taken to have one mean free path λ, which isn't calculated. Correlations that make electrons heavier are left out.", "The remaining notes are on the crystal's structure and ground state.", "r²SCAN puts grey tin, the reference for Sn, about 0.1 eV per atom too far below white tin, the metal (against the real difference in Mehl et al., arXiv:2010.07168). So a metal's formation energy can be about 0.1 eV too high for each Sn atom, as our fit to measured intermetallics also finds, with a wide scatter. That changes its energy above the hull only where elemental Sn is a competing phase."], "values": {"plasma_frequency_eV": 4.59, "rms_fermi_velocity_1e5_m_per_s": 7.35, "resistivity_times_mean_free_path_1e-16_ohm_m2": 18.7, "lowest_plasma_frequency_eV": 3.97, "highest_plasma_frequency_eV": 5.59, "resistivity_times_mean_free_path_along_best_axis_1e-16_ohm_m2": 13.7, "resistivity_times_mean_free_path_along_worst_axis_1e-16_ohm_m2": 24.1}, "structure": {"cell": {"a": 5.254, "b": 16.924, "c": 4.821}, "sites": [["Ba", "2a", 0, 0, 0], ["In", "4i", 0, 0.3006, 0], ["In", "4j", 0, 0.1826, 0.5], ["Sn", "4j", 0, 0.4144, 0.5]], "relaxed_in": "r²SCAN", "starting_structure": "a calculated one from the Alexandria database"}, "ground_state": {"method": "r²SCAN", "program": "dft", "energy_above_hull_meV_per_atom": 100, "magnetic_order": "none"}, "notes_on_the_results": {"notes": ["The plasma frequency is 5.59 eV along a, 4.04 along c and 3.97 along b, with a root mean square of 4.59. On their own k-mesh, these sums have 0.46 states per eV and atom at the Fermi level.", "The resistivity times λ is 13.7 × 10⁻¹⁶ Ω m² along a, 21.7 along b and 24.1 along c, with a harmonic mean of 18.7.", "The remaining notes are on the crystal's structure and ground state.", "Another structure of this formula, one from Alexandria in space group P4_2/mnm, lies 15 meV per atom below the crystal."]}, "run_times": {"this_property": ["r²SCAN single point with band energies (7 atoms, 224 k-points, bands at 68 k-points): 21 s on 4 vCPUs (Intel Xeon).", "r²SCAN single point with band energies, 8 runs (7 atoms, 224 k-points): from 12 s (bands at 432 k-points) to 56 s (bands at 2,926 k-points) on 16 vCPUs, summing to 2.9 min.", "BoltzTraP2, band interpolation and Boltzmann transport, 5 runs (7 atoms, 5 bands): from 8 s (68 irreducible k-points) to 69 s (2,926 irreducible k-points) on 4 vCPUs (AMD EPYC), summing to 1.9 min.", "Together these used 55 vCPU-minutes."]}}